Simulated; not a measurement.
{"formula": "La4Co3O10", "space_group": "Fmm2", "property": "band gap", "method": {"name": "HSE06, without phonons or spin–orbit coupling", "program": "dft", "known_error": "In our tests HSE06 and r²SCAN disagreed on which magnets are half-metals, as on Co₂MnSi and Co₂FeSi, and we have no test of one spin's gap against measurement."}, "notes": ["HSE06 exaggerates a metal's splitting of the spins, and can make a half-metal of one that really has no such gap, or no moments.", "The calculation keeps the crystal's symmetry, so it could miss a gap that needs orbitals or charges to order, or atoms to pair.", "The remaining notes are on the crystal's structure and ground state.", "r²SCAN+U can choose the wrong magnetic order, or give one to a crystal that really has none.", "With a U, an order of the d orbitals can distort a crystal far more than it really does."], "caution": "The crystal's structure or ground state is in some doubt; see the notes after the results.", "structure": {"cell": {"a": 5.406, "b": 28.366, "c": 5.425}, "sites": [["La", "8c", 0, 0.066, 0], ["La", "8c", 0, 0.1989, 0.0137], ["Co", "4a", 0, 0, 0.5032], ["Co", "8c", 0, 0.1386, 0.5064], ["O", "8c", 0, 0.0665, 0.5028], ["O", "8c", 0, 0.2176, 0.5023], ["O", "8d", 0.2492, 0, 0.754], ["O", "16e", 0.2478, 0.1394, 0.759]], "relaxed_in": "r²SCAN+U (U = 2.3 eV on Co)", "starting_structure": "a calculated one from the Materials Project"}, "values": {"band_gap_eV": 0.0, "gap_of_one_spin_eV": 1.96, "sizes_of_the_largest_moments_within_atomic_spheres_μB": {"Co": 2.22}}, "ground_state": {"method": "r²SCAN+U", "program": "dft", "energy_above_hull_meV_per_atom": 24, "band_gap_eV": 0.0, "magnetic_order": "ferromagnetic"}, "notes_on_the_results": {"notes": ["It is a half-metal in HSE06: the minority spin has a gap of 1.96 eV, with the Fermi level about 1.1 eV above the gap's lower edge.", "In r²SCAN+U it is a half-metal too.", "The remaining notes are on the crystal's structure and ground state.", "The crystal's relaxation began in space group I4/mmm with 17 atoms in the primitive cell, and didn't keep that symmetry.", "Another structure of this formula, one from the Materials Project in space group P2_1/c, lies 14 meV per atom below the crystal.", "The crystal comes out as a metal with its U, which suits insulators: a U favours moments, and an order of charges or orbitals that would open a gap can be missed."]}, "run_times": {"this_property": ["HSE06 single point with band energies, 2 runs (17 atoms, 72 k-points, bands at 10 k-points, spin-polarised): 3.9 to 6.0 min each on 16 vCPUs (Intel Xeon).", "PBEsol+U single point, 6 runs (17 atoms, 15 k-points, spin-polarised): 10 to 51 s each on 4 vCPUs, summing to 2.5 min.", "PBEsol+U search for the lowest filling of the orbitals (17 atoms, 15 k-points, spin-polarised, light settings): 4.3 min on 4 vCPUs (AMD EPYC).", "Together these used 3.1 vCPU-hours."]}}